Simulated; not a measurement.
{"formula": "BiAsS3", "space_group": "Pnma", "property": "relaxed structure and formation energy", "method": {"name": "r²SCAN+rVV10", "program": "dft", "known_error": "On compounds with a large volume per atom in our tests, it missed measured formation enthalpies by 0.06 eV per atom and volumes by 1.7% on average. Its competing phases and elements may have used one too. Put on one zero, their energies agreed within 0.13 meV per atom in nine of ten, but about one magnetic run in fifty ended in another state."}, "notes": ["The values with spin–orbit coupling rest on a further run, with no atom moved. All the others leave it out. In our tests on four compounds of Pb, formation energies lay 0.12 eV per atom below measured enthalpies on average without the coupling, and 0.03 below with it.", "The hull is built from a list of measured and predicted phases of these elements, in the same method. Most of those were relaxed by a learned potential and then loosely by DFT, which in a few left the potential's cell as it was.", "Without spin–orbit coupling, which lowers free atoms of Tl, Pb, Bi and Po, the cohesive energy is too high.", "A label such as S1 counts that element's sites, in the structure's order.", "The formation energy is relative to rhombohedral Bi, grey As and orthorhombic S₈.", "Our list of phases has no other structure of this formula, so none was compared.", "Its two gaps alone don't show whether spin–orbit coupling has inverted the bands.", "Without spin–orbit coupling, the gap in r²SCAN+rVV10 of a compound of Pb, Bi or Po can be far wider than the real one, as it is in PbTe and Bi₂Te₃.", "With spin–orbit coupling a gap in r²SCAN+rVV10 is usually too narrow, unless the bands are inverted, so it needn't be nearer the real one than the gap without."], "structure": {"cell": {"a": 7.889, "b": 9.791, "c": 6.417}, "sites": [["Bi", "4a", 0, 0, 0], ["As", "4c", 0.0192, 0.25, 0.483], ["S", "4c", 0.1103, 0.25, 0.8186], ["S", "8d", 0.1764, 0.0733, 0.3614]], "relaxed_in": "r²SCAN+rVV10", "before_relaxation": {"source": "a calculated one from the Alexandria database", "space_group": "Pna2_1", "cell": {"a": 7.931, "b": 6.503, "c": 9.979}, "sites": [["Bi", "4a", 0.0392, 0.0045, 0], ["As", "4a", 0.025, 0.5114, 0.2293], ["S", "4a", 0.1204, 0.1779, 0.2404], ["S", "4a", 0.1331, 0.6156, 0.4346], ["S", "4a", 0.2192, 0.6633, 0.0916]]}}, "values": {"formation_energy_eV_per_atom": -0.268, "energy_above_hull_meV_per_atom": 45, "cohesive_energy_eV_per_atom": 3.24, "band_gap_eV": 0.89, "gap_is_direct": true, "least_direct_gap_eV": 0.89, "density_g_per_cm3": 5.09, "volume_Å3_per_atom": 24.78, "magnetic_order": "none", "formation_energy_with_spin_orbit_eV_per_atom": -0.202, "band_gap_with_spin_orbit_eV": 0.35, "least_direct_gap_with_spin_orbit_eV": 0.35, "dimensions_of_bonding": 3, "is_polar": false, "nearest_neighbours_Å": {"As–S": 2.27, "Bi–S": 2.8}, "neighbours": {"Bi": "6 S (4 at 2.80 and 2 at 2.85 Å) [BiS₆ octahedron, angles 79 to 101°]", "As": "3 S at 2.27 Å [AsS₃ trigonal pyramid]", "S1": "1 As at 2.27 Å and 2 Bi at 2.85 Å", "S2": "1 As at 2.27 Å and 2 Bi at 2.80 Å"}, "lowest_mixture_of_other_formulas": [{"formula": "As2S3", "space_group": "P2_1/c", "share_of_atoms": 0.5, "formation_energy_eV_per_atom": -0.172, "structure_is_from": "the Materials Project"}, {"formula": "Bi2S3", "space_group": "Pnma", "share_of_atoms": 0.5, "formation_energy_eV_per_atom": -0.454, "structure_is_from": "the Materials Project"}], "energy_above_that_mixture_meV_per_atom": 45}, "notes_on_the_results": {"notes": ["DFT reaches this structure both by itself and after a learned potential has taken the relaxation's first steps. No distortion of lower symmetry was looked for, except any that an order of spins or orbitals brings, so the crystal may be unstable against one.", "The crystal's relaxation began in space group Pna2_1 with 20 atoms in the primitive cell, and ended within 0.03 Å of the higher symmetry of space group Pnma.", "Through its 6 S, Bi shares corners with 6 Bi (Bi–S–Bi 119 to 131°) and 6 As. Through its 3 S, As shares corners with 6 Bi.", "No moments survive from a start with parallel spins.", "The band gap is direct, at Γ."]}, "run_times": {"relaxation_and_ground_state": ["The learned potential PET-MAD, first guess at the structure, which DFT may not use (20 atoms): 11 s on 4 vCPUs (Intel Xeon).", "r²SCAN+rVV10 single point, 3 runs (20 atoms, 24 k-points): from 17 s to 36 s (spin-polarised) on 4 vCPUs (AMD EPYC), summing to 88 s.", "r²SCAN+rVV10 relaxation, 7 runs (20 atoms): from 9 s (24 k-points, 2 steps) to 33 s (54 k-points, 7 steps) on 16 vCPUs, summing to 2.4 min.", "r²SCAN+rVV10 single point with band energies, 2 runs (20 atoms, 54 k-points): 11 s (bands at 4 k-points) and 27 s (bands at 72 k-points) on 16 vCPUs (AMD EPYC).", "r²SCAN+rVV10+SOC single point with band energies, 2 runs (20 atoms, 24 k-points): 30 s (with a search for the band edges over many further k-points) and 36 s (bands at 12 k-points) on 16 vCPUs (AMD EPYC).", "Together these used 72 vCPU-minutes."]}}